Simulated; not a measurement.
{"formula": "La2MnNi9", "space_group": "Cmmm", "property": "relaxed structure and formation energy", "method": {"name": "r²SCAN", "program": "dft", "known_error": "On magnetic metals in our tests, it missed measured formation enthalpies by 0.08 eV per atom and volumes by 2% on average. Its competing phases and elements may have used any of our builds. Put on one zero, their energies agreed within 0.13 meV per atom in nine of ten, but about one magnetic run in fifty ended in another state."}, "notes": ["A learned potential took the relaxation's first steps, and DFT finished it. No distortion of lower symmetry was looked for, except any that an order of spins or orbitals brings, so the crystal may be unstable against one.", "The hull is built from a list of measured and predicted phases of these elements, in the same method. Most of those were relaxed by a learned potential and then loosely by DFT, which in a few left the potential's cell as it was.", "In our tests the cohesive energies of 22 transition metals missed by 0.4 eV per atom on average, and a compound carries its elements' errors in proportion.", "The states at the Fermi level are averaged over about 0.1 eV.", "A label such as Ni1 counts that element's sites, in the structure's order.", "Our list of phases has no other structure of this formula, so none was compared.", "r²SCAN can give a metal moments that are too large, or that the real one lacks, and can choose the wrong order."], "values": {"formation_energy_eV_per_atom": -0.243, "energy_above_hull_meV_per_atom": 13, "cohesive_energy_eV_per_atom": 4.66, "band_gap_eV": 0.0, "states_at_fermi_level_per_eV_per_atom": 0.64, "unenhanced_sommerfeld_coefficient_mJ_per_K2_per_mol_of_atoms": 1.52, "density_g_per_cm3": 8.3, "volume_Å3_per_atom": 14.35, "magnetic_order": "ferromagnetic", "kind_of_order_is_decided_in_this_method": true, "net_moment_μB_per_formula_unit": 6.52, "dimensions_of_bonding": 3, "is_polar": false, "nearest_neighbours_Å": {"Ni–Ni": 2.44, "Mn–Ni": 2.49, "La–Ni": 2.84}, "neighbours": {"La": "16 Ni at 2.84 to 3.25 Å, 2 Mn at 3.26 Å and 1 La at 3.81 Å", "Mn": "8 Ni at 2.49 Å and 4 La at 3.26 Å [icosahedron]", "Ni1": "8 Ni (4 at 2.47 and 4 at 2.49 Å) and 4 La at 3.14 Å [icosahedron]", "Ni2": "6 Ni (4 at 2.46 and 2 at 2.50 Å), 2 Mn at 2.49 Å and 4 La at 3.25 Å [icosahedron]", "Ni3": "8 Ni (4 at 2.44, 2 at 2.49 and 2 at 2.50 Å) and 4 La at 3.14 Å [icosahedron]", "Ni4": "8 Ni (5 at 2.44 to 2.47 and 3 at 2.84 to 2.95 Å), 1 Mn at 2.49 Å and 3 La (1 at 2.84 and 2 at 2.90 Å)"}, "lowest_mixture_of_other_formulas": [{"formula": "La5Ni19", "space_group": "R-3m", "share_of_atoms": 0.667, "formation_energy_eV_per_atom": -0.252, "structure_is_by_analogy": true}, {"formula": "LaNi5", "space_group": "P6/mmm", "share_of_atoms": 0.167, "formation_energy_eV_per_atom": -0.235, "structure_is_from": "the Materials Project"}, {"formula": "MnNi", "space_group": "Pm-3m", "share_of_atoms": 0.167, "formation_energy_eV_per_atom": -0.292, "structure_is_from": "the Materials Project"}], "energy_above_that_mixture_meV_per_atom": 13}, "structure": {"cell": {"a": 4.996, "b": 8.63, "c": 7.989}, "sites": [["La", "4k", 0, 0, 0.2614], ["Mn", "2b", 0.5, 0, 0], ["Ni", "2c", 0.5, 0, 0.5], ["Ni", "4e", 0.25, 0.25, 0], ["Ni", "4f", 0.25, 0.25, 0.5], ["Ni", "8n", 0, 0.3288, 0.2515]], "relaxed_in": "r²SCAN", "before_relaxation": {"source": "a guess, made by putting other elements into another crystal's structure, and relaxing or resizing it with learned potentials", "space_group": "Cmmm", "cell": {"a": 5.031, "b": 8.588, "c": 8.003}, "sites": [["La", "4k", 0, 0, 0.2606], ["Mn", "2b", 0.5, 0, 0], ["Ni", "2c", 0.5, 0, 0.5], ["Ni", "4e", 0.25, 0.25, 0], ["Ni", "4f", 0.25, 0.25, 0.5], ["Ni", "8n", 0, 0.3274, 0.251]]}}, "notes_on_the_results": {"notes": ["The formation energy is relative to double hcp La, antiferromagnetic δ-Mn (lower in r²SCAN than its usual form) and ferromagnetic fcc Ni.", "The relaxed crystal is itself among the listed phases, one built by analogy with a form of La₂Ni₉Al."]}, "run_times": {"relaxation_and_ground_state": ["The learned potential PET-OMat, first guess at the structure, which DFT may not use (12 atoms): 10 s on 4 vCPUs (AMD EPYC).", "r²SCAN single point (12 atoms, 75 k-points, spin-polarised): 22 s on 4 vCPUs (AMD EPYC).", "r²SCAN single point, 12 runs (spin-polarised): from 12 s (12 atoms, 288 k-points, light settings) to 2.0 min (48 atoms, 72 k-points, light settings) on 16 vCPUs (AMD EPYC), summing to 9.0 min.", "r²SCAN relaxation, 2 runs (spin-polarised, 5 steps): 25 s (12 atoms, 256 k-points) and 77 s (24 atoms, 128 k-points) on 16 vCPUs (AMD EPYC).", "r²SCAN single point with band energies (12 atoms, 480 k-points, bands at 219 k-points, spin-polarised): 41 s on 16 vCPUs (AMD EPYC).", "Together these used 3.1 vCPU-hours."]}}